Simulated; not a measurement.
{"formula": "Nb6InSb", "space_group": "Pm-3", "property": "surface energy and work function", "of": {"face": "(1 1 0)", "terminations": ["half a plane of InSb, with 2 Nb at 0.94 Å beneath it as cut", "half a plane of InSb, with 2 Nb at 0.94 Å beneath it as cut"]}, "method": {"name": "r²SCAN on a slab", "program": "dft", "known_error": "In our r²SCAN tests on four faces of Fe and Ni, work functions were 0.25 to 1.0 eV too low, and Fe's mean surface energy matched measurement; other magnets' are untested."}, "notes": ["The slab was started in the crystal's magnetic order, and no other was tried at the face.", "The surface stress is rough: in our test on one face of a metal, it went from 0.8 to 1.9 N/m with the mesh and the thickness.", "The cut leaves half of one plane on each side, and a face that ends in a whole plane can have very different values.", "The cut breaks 25.2 Nb–Nb (2.61 to 3.24 Å), 15.1 Nb–In (2.97 Å) and 15.1 Nb–Sb (2.95 Å) bonds per nm², for the two new faces together.", "The slab's two sides end in the same planes, but their atoms may lie differently, so its energy and stress are their means, and any pair of numbers has one for each.", "The slab is bare and stoichiometric. A learned potential (PET-OMat) chose its cut and starting positions, from which r²SCAN relaxed it, with its middle held. A reconstruction may have been missed, and no other thickness was tried.", "The values leave out spin–orbit coupling."], "caution": "The crystal's structure or ground state is in some doubt; see the notes after the results.", "values": {"mean_surface_energy_J_per_m2": 2.1, "work_function_eV": [4.06, 4.31], "mean_tensile_surface_stress_averaged_over_directions_N_per_m": 3.4, "outer_atoms_move_out_from_slab_middle_A": [{"Sb": -0.08, "In": -0.07}, {"Sb": -0.02, "In": 0.02}]}, "structure": {"cell": {"a": 5.297}, "sites": [["Nb", "6f", 0.254, 0, 0.5], ["In", "1a", 0, 0, 0], ["Sb", "1b", 0.5, 0.5, 0.5]], "relaxed_in": "r²SCAN", "starting_structure": "a calculated one, made by putting other elements into a structure from the Materials Project or the Crystallography Open Database and relaxing it with the learned potential PET-OMat", "slab": {"atoms": 48, "thickness_A": 11.2, "surface_cell": {"a": 5.3, "b": 14.98, "gamma": 90.0}}}, "ground_state": {"method": "r²SCAN", "program": "dft", "energy_above_hull_meV_per_atom": 21, "magnetic_order": "ferromagnetic", "kind_of_order_is_decided_in_this_method": false}, "notes_on_the_results": {"notes": ["Another cut of this face gives 2.06 J/m², as the mean of its two sides.", "Another cut of this face gives 2.09 J/m².", "The remaining notes are on the crystal's structure and ground state.", "The magnetic order is undecided, since the lowest states are too close to rank with confidence. DFT often gives a metal weak moments that the real one lacks, so this one's may not be real."]}, "run_times": {"this_property": ["The learned potential PET-OMat, first guess at the structure, which DFT may not use (8 atoms): 13 s on 4 vCPUs (Intel Xeon).", "The learned potential PET-OMat, screening and relaxations of candidate slabs, 3 runs (at most 96 atoms): from 51 s (1 face) to 2.0 min (9 faces) on 16 vCPUs, summing to 4.0 min.", "r²SCAN relaxation in a fixed cell, 6 runs (spin-polarised, cell with vacuum): from 2.9 min (24 atoms, 35 k-points, 6 steps) to 25 min (40 atoms, 20 k-points, 7 steps) on 16 vCPUs, summing to 67 min.", "r²SCAN relaxation in a fixed cell (40 atoms, 20 k-points, spin-polarised, cell with vacuum, 8 steps): 17 s on one H100 GPU.", "r²SCAN relaxation in a fixed cell (16 atoms, 49 k-points, spin-polarised, cell with vacuum, 11 steps): 12 min on 4 vCPUs (Intel Xeon 6975P-C).", "r²SCAN single point, 9 runs: from 76 s (16 atoms, 864 k-points) to 10 min (48 atoms, 44 k-points, spin-polarised, cell with vacuum) on 16 vCPUs (Intel Xeon), summing to 30 min.", "r²SCAN single point, 9 runs: from 1.9 min (8 atoms, 1,584 k-points, spin-polarised) to 4.5 min (8 atoms, 1,440 k-points) on 4 vCPUs, summing to 29 min.", "r²SCAN single point, 2 runs (spin-polarised): 6 s (16 atoms, 858 k-points) and 10 s (32 atoms, 66 k-points, cell with vacuum) on one H100 GPU.", "Together these used 30 vCPU-hours and 32 s of an H100.", "These runs were for 6 cuts of its faces together."]}}